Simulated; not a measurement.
{"formula": "Ag4TeO5", "space_group": "I4/m", "property": "band gap under pressure", "method": {"name": "r²SCAN, from cells of slightly less and more volume with the shape and atoms relaxed, at 0 K", "program": "dft", "known_error": "In our tests of r²SCAN on nine mostly stiff crystals without moments, the gap's dE/d ln V was on average 1.0 eV from the measured one and its dE/dP 7 meV per GPa, though a soft crystal's error per GPa can be many times that."}, "notes": ["The slopes leave out spin–orbit coupling, which can change them.", "The remaining notes are on the crystal's structure and ground state.", "r²SCAN puts Cu's and Ag's filled d levels too high, so such a compound's gap is typically 0.8 to 1.5 eV too narrow, and can close."], "caution": "Some of these results are doubtful; see the notes after them.", "values": {"gap_slope_with_pressure_meV_per_GPa": -20.8, "gap_slope_with_log_volume_eV": 1.79, "least_direct_gap_slope_with_log_volume_eV": 0.47, "hydrostatic_bulk_modulus_GPa": 86.4}, "structure": {"cell": {"a": 8.395, "c": 3.902}, "sites": [["Ag", "8h", 0.1421, 0.3822, 0], ["Te", "2a", 0, 0, 0], ["O", "2b", 0, 0, 0.5], ["O", "8h", 0.0848, 0.7866, 0]], "relaxed_in": "r²SCAN", "starting_structure": "a calculated one from the Alexandria database"}, "ground_state": {"method": "r²SCAN", "program": "dft", "energy_above_hull_meV_per_atom": 18, "band_gap_eV": 0.12, "band_gap_with_spin_orbit_eV": 0.11, "magnetic_order": "none"}, "notes_on_the_results": {"notes": ["With 1% less and more volume (steps of 0.01 in ln V), and the shape and atoms relaxed, the pressure changes by +0.90 and −0.83 GPa, which is a bulk modulus of 86.4 GPa. Each 1% of volume changes a by 0.47% and c by 0.07%.", "The r²SCAN gap changes by −19 meV when squeezed and by +17 meV when stretched, so dE/d ln V is 1.79 eV and dE/dP is −20.8 meV per GPa.", "The least direct gap changes by −5 meV when squeezed and by +4 meV when stretched, so its dE/d ln V is 0.47 eV and its dE/dP is −5.4 meV per GPa.", "A slope of under 1 eV in the volume is within the method's error, so even its sign is unsure.", "The remaining notes are on the crystal's structure and ground state.", "The crystal's relaxation began in space group I4 with 10 atoms in the primitive cell, and ended within 0.03 Å of the higher symmetry of space group I4/m.", "Another structure of this formula, one from the Materials Project in space group C2/c, lies 8 meV per atom below the crystal."]}, "run_times": {"this_property": ["r²SCAN relaxation in a fixed cell, 5 runs (10 atoms, 320 k-points): from 6 s (1 step) to 14 s (5 steps) on 16 vCPUs (AMD EPYC), summing to 44 s.", "r²SCAN single point with band energies, 3 runs (10 atoms): from 6 s (160 k-points, bands at 166 k-points) to 9 s (320 k-points, bands at 214 k-points) on 16 vCPUs (AMD EPYC), summing to 22 s.", "Together these used 18 vCPU-minutes."]}}